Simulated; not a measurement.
{"formula": "IrPd2Pt9", "space_group": "P4/mmm", "property": "orbital make-up of the electronic states", "method": {"name": "r²SCAN, with Löwdin's projections of the states", "program": "our DFT code", "known_error": "In our tests on 61 crystals, our DFT code and VASP agreed within 0.05 eV on a centre and 1 point on a share nine times in ten, but another choice of orbitals often changes a share by 10 to 60% of itself, and typically moves a centre by 0.1 eV, or by 0.3 for an early metal's d and 0.7 for a metal's p."}, "notes": ["Our DFT code projects the states on free atoms' orbitals, made orthogonal by Löwdin's method, and our own script averages over energy, so counts and shares are approximate.", "A shell's centre is the mean energy of the middle 80% of its filled states, over all its element's atoms, and its marks are the means around their 10% and 90% points. Its count includes its share of the bonds, so a formally empty shell has one too.", "Energies are from the Fermi level, and states are counted down to −12 eV. A shell may have gaps between its marks, so its centre is a mean and needn't be a level. Weight in a distant band can pull a mark far out, and the centre too.", "Densities of states are of both spins, and are converged to about 5%, except beside narrow peaks and in dips. Those at the Fermi level are averaged over about 0.1 eV, so beside a steep edge they take in its tail.", "The rest of the states lies in shells that aren't named, such as most elements' outer s, or in no orbital, as between the atoms. Most metals' empty p shells aren't projected on, so their neighbours' counts and shares take in part of that weight.", "These states are calculated without spin–orbit coupling, which would split Ir 5d and Pt 5d."], "values": {"filled_shells": {"Ir 5d": {"electrons_per_atom": 7.9, "centre_eV": -3.3, "lower_mark_eV": -6.4, "upper_mark_eV": -0.5}, "Pd 4d": {"electrons_per_atom": 9.2, "centre_eV": -2.86, "lower_mark_eV": -5.6, "upper_mark_eV": -0.6}, "Pt 5d": {"electrons_per_atom": 8.9, "centre_eV": -3.46, "lower_mark_eV": -6.1, "upper_mark_eV": -0.7}}, "states_at_the_fermi_level_per_eV_per_atom": 1.75, "mean_states_per_eV_per_atom_in_ranges_from_the_fermi_level": {"−1.5 to 0 eV": 1.31, "−0.3 to 0 eV": 1.66, "0 to 0.3 eV": 1.38, "0 to 1.5 eV": 0.61}, "shares_at_the_fermi_level_percent": {"Pt 5d": 72, "Pd 4d": 13, "Ir 5d": 11, "the rest": 4}, "states_at_the_fermi_level_per_eV_per_atom_of_its_element": {"Ir 5d": 2.35, "Pd 4d": 1.41, "Pt 5d": 1.68}}, "structure": {"cell": {"a": 3.927, "c": 11.758}, "sites": [["Ir", "1a", 0, 0, 0], ["Pd", "2g", 0, 0, 0.3302], ["Pt", "1c", 0.5, 0.5, 0], ["Pt", "2e", 0, 0.5, 0.5], ["Pt", "2h", 0.5, 0.5, 0.3341], ["Pt", "4i", 0, 0.5, 0.1641]], "relaxed_in": "r²SCAN", "starting_structure": "a calculated one from the Alexandria database"}, "ground_state": {"method": "r²SCAN", "program": "our DFT code", "energy_above_hull_meV_per_atom": 28, "magnetic_order": "none"}, "notes_on_the_results": {"notes": ["Within 1.5 eV of the Fermi level the density of states, per eV and atom and averaged over about 0.1 eV, is highest (1.75) at the Fermi level. Within 1.5 eV of the Fermi level it is lowest (0.22) at +0.75 eV."]}, "run_times": {"this_property": ["Our DFT code, r²SCAN single point with density of states (12 atoms, 243 k-points, 1,734-point k-mesh for the density of states): 31 s on 16 vCPUs (Intel Xeon)."]}}